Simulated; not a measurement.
{"formula": "CaZnOSe", "space_group": "P6_3mc", "property": "orbital make-up of the electronic states", "method": {"name": "r²SCAN, with Löwdin's projections of the states", "program": "our DFT code", "known_error": "In our tests on 61 crystals, our DFT code and VASP agreed within 0.05 eV on a centre and 1 point on a share nine times in ten, but another choice of orbitals often changes a share by 10 to 60% of itself, and typically moves a centre by 0.1 eV, or by 0.3 for an early metal's d and 0.7 for a metal's p."}, "notes": ["Our DFT code projects the states on free atoms' orbitals, made orthogonal by Löwdin's method, and our own script averages over energy, so counts and shares are approximate.", "A shell's centre is the mean energy of the middle 80% of its filled states, over all its element's atoms, and its marks are the means around their 10% and 90% points. Its count includes its share of the bonds, so a formally empty shell has one too.", "What a shell has below the lowest energy that is counted, as in the 2s bands of N, O and F, is left out, so its count can be short.", "In our tests against measurement (in arXiv:1505.05245 and arXiv:2007.11150), r²SCAN put the d states of Zn and Cd 1.6 to 3.2 eV too high.", "Energies are from the valence-band top, and states are counted down to −12 eV, or −17 for Zn 3d. A shell may have gaps between its marks, so its centre is a mean and needn't be a level. Weight in a distant band can pull a mark far out, and the centre too.", "The shares of the highest filled and the lowest empty state are means over any states that are degenerate with them. Those within 0.3 eV can differ, since a flatter band nearby can outweigh that state.", "The empty d shell of Ca is projected on for the shares, and not for the counts.", "The d shell of Ca is wide enough to take in part of the neighbours' states, so its weight in the filled states can be too high.", "These states are calculated without spin–orbit coupling, which would split Se 4p.", "The remaining notes are on the crystal's structure and ground state.", "The gap in r²SCAN is typically 20 to 30% too narrow, by our tests."], "caution": "Some of these results are doubtful; see the notes after them.", "values": {"filled_shells": {"Zn 3d": {"electrons_per_atom": 9.9, "centre_eV": -6.1, "lower_mark_eV": -6.3, "upper_mark_eV": -5.1}, "O 2p": {"electrons_per_atom": 5.4, "centre_eV": -2.25, "lower_mark_eV": -4.3, "upper_mark_eV": -1.1}, "Se 4p": {"electrons_per_atom": 5.3, "centre_eV": -2.33, "lower_mark_eV": -5.1, "upper_mark_eV": -0.7}}, "shares_within_0.3_eV_of_the_valence_band_top_percent": {"Se 4p": 85, "Zn 3d": 6, "O 2p": 5, "Ca 3d": 1, "the rest": 2}, "shares_within_0.3_eV_of_the_conduction_band_bottom_percent": {"Se 4p": 6, "O 2p": 3, "the rest": 90}, "shares_of_the_highest_filled_state_percent": {"Se 4p": 85, "Zn 3d": 6, "O 2p": 6, "Ca 3d": 1, "the rest": 1}, "shares_of_the_lowest_empty_state_percent": {"Se 4p": 3, "O 2p": 2, "the rest": 95}}, "structure": {"cell": {"a": 3.862, "c": 11.58}, "sites": [["Ca", "2b", "1/3", "2/3", 0], ["Zn", "2a", 0, 0, 0.2161], ["O", "2a", 0, 0, 0.0522], ["Se", "2b", "1/3", "2/3", 0.3035]], "relaxed_in": "r²SCAN", "starting_structure": "a calculated one, made by putting other elements into a structure from the Materials Project or the Crystallography Open Database and relaxing it with the learned potential PET-OMat"}, "ground_state": {"method": "r²SCAN", "program": "our DFT code", "energy_above_hull_meV_per_atom": 24, "magnetic_order": "none"}, "notes_on_the_results": {"notes": ["The rest of the states lies in shells that aren't named, such as most elements' outer s, or in no orbital, as between the atoms. At the conduction-band bottom it is so large that the named shells are a poor description. Most metals' empty p shells aren't projected on, so their neighbours' counts and shares take in part of that weight."]}, "run_times": {"this_property": ["Our DFT code, r²SCAN single point with density of states, 2 runs (8 atoms, 192 k-points, 1,445-point k-mesh for the density of states): 11 to 12 s each on 16 vCPUs (AMD EPYC).", "Of these, the runs added for the analysis of the shells (methods run: r²SCAN) used 2.9 vCPU-minutes.", "Of these, the runs added for the analysis of the band edges (methods run: r²SCAN) used 3.2 vCPU-minutes.", "A calculation may also rest on runs that weren't added for it."]}}